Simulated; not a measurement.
{"property": "capture of carriers at a defect's level", "host": "4H-SiC", "formula": "SiC", "space_group": "P6_3mc", "defect": "an interstitial Pt", "symbol": "Pt_i", "level": "(-1/-2)", "series": ["Capture at the levels of Pt_i in 4H-SiC", "Capture at the (-1/-2) level of Pt_i in 4H-SiC, alone and with a neighbouring defect", "Capture at the (-1/-2) level of interstitials in 4H-SiC", "Capture at the (-1/-2) level of interstitial Pt, in several hosts"], "method": "Every value is calculated by DFT, and not measured, in our plane-wave PAW DFT code. Each is under its method's name: the screened hybrid HSE06; DD-r²SCAN, which is r²SCAN with a share of 1/ε∞ = 0.151 of unscreened exact exchange; the middle-range hybrid HISS; or plain r²SCAN, whose gap is too narrow. The cell has 160 sites, on r²SCAN's lattice, with a shifted 2×2×2 k-mesh and smooth cutoffs centred on 390 eV (HSE06 and HISS) and 570 eV (DD-r²SCAN and r²SCAN). Each charge's start came from a search of many sites, shapes and spins in r²SCAN and HSE06. HSE06 relaxed those starts. To find two states that a downhill path joins, one charge's structure is then given the other charge and relaxed. Each method relaxed both states at those spins, and followed each along the line through the minima, with closed shells kept unpolarised. Lower electronic states were searched for at both minima's structures, and not at the other points. The points take a looser SCF tolerance than the default, which moved a test's energy by under 0.2 meV. Where the carrier leaves its orbital on the defect, the difference of the two curves is extended as a straight line. Levels have Kumagai and Oba's correction (Phys. Rev. B 89, 195205), and count from that method's own band edges. The ions beyond the cell are added, as a second vibration that a point charge displaces, to the relaxation energies, Huang–Rhys factors, light, barriers and cross-sections. Cross-sections follow Alkauskas, Yan and Van de Walle (Phys. Rev. B 90, 075202), on each method's anharmonic curves. All take HSE06's electron–phonon coupling with the bands within 26 meV of the edge, uncorrected for the cell's charge, and a point charge's Sommerfeld factor at HSE06's harmonic mean mass. That analysis is by our own code. There is no spin–orbit coupling, dispersion term, vibrational entropy or narrowing of the gap by vibrations.", "lab_check": {"result": "This kind missed most of the marks that were set before it was compared with measurements. Only its levels passed. The figures are HSE06's, mostly for Si, Ge and GaN, and no gate oxide or silicon nitride was checked.", "levels": "Passed in HSE06 and DD-r²SCAN, and missed in the other two. 55 of 57 were found, and missed by 0.13 eV on average (10% of the gap), and by up to 0.67. DD-r²SCAN's missed by 0.13, HISS's by 0.18 and r²SCAN's by 0.28. Differences within a host missed by 0.14 eV, which is 90% of their mean size, though those over 0.2 eV had the right sign in 93% of pairs. The only three in oxides (Ga₂O₃ and ZnO) were all about 0.4 eV too shallow (34 to 71% of their depth). HSE06's gaps of GaN and AlN are 8% too narrow, and the other hybrids' 5 to 16% too wide. Oxides' gaps may be further off.", "relaxation_energies": "Missed. 20 were too large by 0.17 eV on average (53% of the measured mean), as an offset and not a factor, and the other hybrids' were larger still. In GaN about 0.07 eV of that comes from how the measured ones are defined. Changes within a host were good to 28%, and those over 0.1 eV had the right sign in 96% of pairs. Ten phonon energies were 37% too low, largely as they leave out the ions beyond the cell.", "light": "Missed. All 16 energies were too low, by 0.45 eV on average (17%; DD-r²SCAN's missed by 12% and HISS's by 11%) and by up to 1.3 in ZnO, though changes over 0.2 eV within a host all had the right sign. Ten widths in GaN were within 11% on average, but their order was unreliable.", "cross_sections": "Missed badly. 30 of 44 got a value. The 16 that release under three times their relaxation energy were off by a median factor of 10, and by up to 10⁵. The other 14 were off by a median factor of about 6,000, and by up to 10¹⁰ or more, nearly all too low, as were all 7 at attractive centres.", "barriers": "Missed. The cross-sections' own had a value for only 11, which missed by 0.02 eV on average, or as much as their size. Of the 16 classical barriers on the curves, 8 were under 0.1 eV, and the rest were 0.12 to 2.3 eV. So a high barrier or a small cross-section here doesn't show that the real capture is slow."}, "known_error": "A random sample, of 69 levels of 25 defects, was repeated in HSE06 in a cell about twice as large, at one k-point. In gaps over 2 eV the levels moved by 0.3% of the gap on average, the relaxation energies by 1.5% of their mean and the barriers by 5% of theirs. In narrower gaps those were 1.3%, 7% and 27%, the last mostly in a few cases. Cross-sections typically moved under twofold, but at worst by over 10⁵ (in Ge). By the later, fuller set of those repeats, about one in nine distances between the minima, and one in seven Huang–Rhys factors, moved by 10% or more. Searching 26 crossings in all coordinates changed their barriers by about 20% of their mean, and lowered 5 by over 0.1 eV. In a small cell, VASP's HSE06 repeated 172 sums of the two relaxation energies to 0.3% of their mean in the wider gaps, and to 0.5% in the narrower. In one more it ended in another electronic state, and was 55% higher. A barrier that rests on an extended curve is rough. Searching 47 defects again, with three times the random moves, found a state that was over 0.1 eV lower at 5 of their 154 stable charges (3%), all in oxides.", "definitions": "Q is the mass-weighted distance along the straight line from the higher charge's minimum (x = 0) to the lower's (x = 1). A charge's relaxation energy is its energy at the other's structure above its own minimum. Its phonon energy is from the cell's curvature along Q about that minimum, and its Huang–Rhys factor counts the phonons in its relaxation. A barrier on the curves is the least classical energy at which the two states meet, with the carrier at its band's edge. Tunnelling or a crossing off the line can make a real activation energy far lower, and a repulsive centre's field adds to it. Marcus's is (released − λ)²/4λ, for the mean relaxation energy λ, where the two are within twofold. A capture is inverted if it releases more than the final charge's relaxation energy. Light's energies are vertical ones, between the level and that band's edge. They're given where they lie in the gap and both charges keep the carrier on the defect, and don't show that it glows. A width is at half height, for a Gaussian. It takes one vibration along the line for all those in the cell, and so is narrower than they would give wherever soft and stiff ones both take part. A cross-section is for direct capture by many phonons alone, into one final structure, and is the coefficient over √(3kT/m), with the density-of-states mass. It leaves out capture through excited or hydrogen-like states, other vibrations, Auger capture and light, so a real one can be far larger. The carrier is taken to be in its band, though many oxides trap holes by themselves. A host's atom between the sites, with an empty site beside it, has sometimes just swung aside by about 1 Å, with its bonds whole. A small v is a vacancy.", "band_gap_eV": {"HSE06": 3.14, "DD-r²SCAN": 3.5, "HISS": 3.68, "r²SCAN": 2.61}, "level_above_valence_band_eV": {"HSE06": 3.0, "DD-r²SCAN": 3.19, "HISS": 3.41, "r²SCAN": 2.59}, "distance_between_the_minima_u½Å": {"HSE06": 1.47, "DD-r²SCAN": 1.43, "HISS": 1.41, "r²SCAN": 1.43}, "longest_move_of_an_atom_Å": {"HSE06": 0.12, "DD-r²SCAN": 0.11, "HISS": 0.12, "r²SCAN": 0.11}, "part_of_each_relaxation_energy_from_ions_beyond_the_cell_eV": 0.09, "states": [{"charge": -1, "net_spin_μB": 1, "structure_in_HSE06": "One Pt lies between the sites, with 3 C at 2.01 to 2.31 Å and 5 Si at 2.13 to 2.59 Å. Of the host's other atoms, these have drawn together: Si–Si from 3.08 to 2.57 Å and Si–Si from 3.08 to 2.54 Å. Of the host's other atoms, these have drawn apart: Si–C from 1.88 to 3.16 Å.", "relaxation_energy_eV": {"HSE06": 0.53, "DD-r²SCAN": 0.57, "HISS": 0.62, "r²SCAN": 0.5}, "phonon_energy_meV": {"HSE06": 40, "DD-r²SCAN": 43, "HISS": 46, "r²SCAN": 40}, "Huang_Rhys_factor": {"HSE06": 12.0, "DD-r²SCAN": 12.0, "HISS": 12.0, "r²SCAN": 11.0}}, {"charge": -2, "net_spin_μB": 0, "structure_in_HSE06": "One Pt lies between the sites, with 3 C at 2.02 to 2.36 Å and 5 Si at 2.15 to 2.58 Å. Of the host's other atoms, these have drawn together: Si–Si from 3.08 to 2.58 Å, Si–Si from 3.08 to 2.44 Å and Si–Si from 3.08 to 2.43 Å. Of the host's other atoms, these have drawn apart: Si–C from 1.88 to 3.25 Å and Si–C from 1.88 to 2.52 Å.", "relaxation_energy_eV": {"HSE06": 0.48, "DD-r²SCAN": 0.51, "HISS": 0.56, "r²SCAN": 0.44}, "phonon_energy_meV": {"HSE06": 42, "DD-r²SCAN": 45, "HISS": 48, "r²SCAN": 41}, "Huang_Rhys_factor": {"HSE06": 9.9, "DD-r²SCAN": 10.0, "HISS": 10.0, "r²SCAN": 9.2}}], "electron_capture": {"reaction": "Pt_i(-1) + e⁻ → Pt_i(-2)", "centre": "repulsive", "energy_released_eV": {"HSE06": 0.14, "DD-r²SCAN": 0.31, "HISS": 0.27, "r²SCAN": 0.02}, "barrier_on_the_curves_eV": {"HSE06": 0.07, "DD-r²SCAN": 0.02, "HISS": 0.04}, "Marcus's_barrier_eV": {"HSE06": 0.07, "DD-r²SCAN": 0.02, "HISS": 0.04, "r²SCAN": 0.11}, "absorbed_light_that_frees_the_carrier_eV": {"HSE06": 0.67, "DD-r²SCAN": 0.88, "HISS": 0.89, "r²SCAN": 0.51}, "direct_multiphonon_cross_section_at_300_K_cm²": {"HSE06": 1.5e-17, "DD-r²SCAN": 9.8e-17, "HISS": 4e-17, "r²SCAN": 1.8e-18}, "its_range_among_the_hybrids_in_decades": 0.8, "in_HSE06": {"coupling_eV_per_u½Å": 0.068, "coupling_taken_at": "Pt_i(-2)", "Sommerfeld_factor_at_300_K": 0.014, "coefficient_at_300_K_cm³_per_s": 2.9e-10, "cross_section_cm²": {"150 K": 2.3e-18, "450 K": 3.5e-17}, "its_activation_energy_near_300_K_eV": 0.06}}, "hole_capture": {"reaction": "Pt_i(-2) + h⁺ → Pt_i(-1)", "centre": "attractive", "energy_released_eV": {"HSE06": 3.0, "DD-r²SCAN": 3.19, "HISS": 3.41, "r²SCAN": 2.59}, "barrier_rests_on_an_extended_curve_in": "HSE06, DD-r²SCAN, HISS and r²SCAN", "barrier_on_the_curves_eV": {"HSE06": "over 2.5", "DD-r²SCAN": "over 2.5", "HISS": "over 2.5", "r²SCAN": "over 2.5"}, "Marcus's_barrier_eV": {"HSE06": "over 2.5", "DD-r²SCAN": "over 2.5", "HISS": "over 2.5", "r²SCAN": 2.4}, "emitted_light_eV": {"HSE06": 2.47, "DD-r²SCAN": 2.62, "HISS": 2.79, "r²SCAN": 2.09}, "its_width_at_0_K_eV": {"HSE06": 0.4, "DD-r²SCAN": 0.42, "HISS": 0.45, "r²SCAN": 0.39}, "doubts_on_the_cross_section": "In HSE06 the capture releases over three times its relaxation energy, where one vibration gives far too little, and other routes usually take over. An attractive centre often captures much faster through its hydrogen-like states.", "direct_multiphonon_cross_section_at_300_K_cm²": {"HSE06": "under 1e-24", "DD-r²SCAN": "under 1e-24", "HISS": "under 1e-24", "r²SCAN": "under 1e-24"}, "in_HSE06": {"coupling_eV_per_u½Å": 0.023, "coupling_taken_at": "Pt_i(-1)", "Sommerfeld_factor_at_300_K": 27.0}}, "agreement_between_methods": {"the_level_lies": {"in the gap's upper half": "HSE06, DD-r²SCAN, HISS and r²SCAN"}, "the_lower_barrier_on_the_curves_is": {"the electron's": "HSE06, DD-r²SCAN, HISS and r²SCAN"}, "the_electron's_capture_is": {"not inverted": "HSE06, DD-r²SCAN, HISS and r²SCAN"}, "the_hole's_capture_is": {"inverted": "HSE06, DD-r²SCAN, HISS and r²SCAN"}, "range_of_λ_among_the_hybrids_as_percent_of_its_mean": 15}, "atoms_in_HSE06": {"orbital_that_takes_the_carrier": "By Löwdin's projections at x = 0.5 and one k-point, which can make like atoms differ, it has 31% on Si1 (mostly p) and 10% on C2 (mostly p), and 12% on the half of the atoms that is furthest from the defect.", "bonds_and_near_distances_that_change_most_Å_from_-1_to_-2": ["Si4–Si1 2.752 → 2.582", "Si1–Si5 2.573 → 2.440", "Si1–Si6 2.535 → 2.428", "C4–Si4 1.904 → 1.978", "C3–Pt1 2.307 → 2.361", "Si3–C2 1.906 → 1.860"], "columns": "atom | place at x = 0, in Å from the defect's middle | move to x = 1, in Å | moments at x = 0 and 1, in μB | Bader charges likewise", "nearest_atoms": ["Pt1 | 0.00 0.00 0.00 | 0.04 0.06 0.01 | 0.01 0.00 | -1.00 -0.95", "C1 | -1.99 0.22 -0.15 | 0.02 0.01 0.01 | 0.02 0.00 | -2.45 -2.50", "C2 | 2.00 0.30 -0.12 | 0.06 -0.09 -0.06 | 0.08 0.00 | -2.39 -2.41", "Si1 | 0.49 1.85 0.93 | 0.09 0.05 0.05 | 0.26 0.00 | 2.21 1.75", "Si2 | -1.67 -1.44 0.65 | 0.03 0.02 -0.01 | 0.00 0.00 | 2.85 2.85", "C3 | 0.04 -2.31 -0.04 | 0.00 0.00 0.00 | 0.00 0.00 | -2.66 -2.69", "Si3 | 1.71 -1.42 0.65 | 0.00 -0.01 -0.01 | 0.01 0.00 | 2.85 2.86", "Si4 | 3.19 1.40 0.66 | -0.09 0.03 0.02 | 0.06 0.00 | 2.87 2.80", "Si5 | 1.64 2.27 3.19 | -0.01 -0.01 -0.05 | 0.06 0.00 | 2.85 2.83", "Si6 | 1.64 4.09 0.63 | 0.00 -0.04 0.01 | 0.06 0.00 | 2.86 2.85", "C4 | 4.73 0.48 0.01 | -0.02 0.01 0.01 | 0.01 0.00 | -2.85 -2.83"]}, "curves_in_HSE06": {"columns": "x | Q in u½Å | the cell's energy in eV above its own minimum, of Pt_i(-1) | of Pt_i(-2). Brackets mark a point that the curve leaves out, as one charge's electrons are changing their state there or before it, and a dash one that wasn't obtained.", "points": ["-3.31 | -4.86 | 3.162 | –", "-2.05 | -3.01 | 1.261 | (2.027)", "-1.24 | -1.82 | 0.561 | (1.373)", "-0.57 | -0.84 | 0.130 | 0.830", "0.00 | 0.00 | 0.000 | 0.389", "0.25 | 0.37 | 0.027 | 0.230", "0.50 | 0.74 | 0.109 | 0.107", "0.75 | 1.10 | 0.248 | 0.028", "1.00 | 1.47 | 0.446 | 0.000", "1.56 | 2.30 | 1.108 | 0.160", "2.08 | 3.06 | 1.959 | 0.620", "2.59 | 3.81 | (3.004) | 1.415", "3.12 | 4.59 | – | 2.613"]}, "host_crystal": {"primitive_cell_Å": ["3.0779 0.0000 0.0000", "-1.5390 2.6655 0.0000", "0.0000 0.0000 10.0772"], "supercell_matrix": [[0, 4, 0], [2, -1, -1], [-5, -2, 0]], "nearest_image_Å": 12.3, "means_over_directions_in_r²SCAN": {"optical_permittivity": 6.64, "static_permittivity": 10.0, "mean_longitudinal_optical_phonon_meV": 121}, "masses_of_one_band_and_valley_in_HSE06": {"electron": {"density_of_states": 0.35, "harmonic_mean": 0.34}, "hole": {"density_of_states": 1.6, "harmonic_mean": 0.68}}}, "run_times": ["HSE06 relaxation and search for lower electronic states in our DFT code, 3 runs (161 atoms): 24 to 36 s each on one H100.", "HSE06 in our DFT code: both charges' relaxations, the points of both curves, and the searches for lower electronic states (161 atoms): 155 s on one H100.", "HSE06 relaxation of the perfect supercell, and band edges in the primitive cell, in our DFT code (160 atoms): 12 s on one H200.", "HSE06 electron–phonon couplings with the band edges in our DFT code (161 atoms): 109 s on one H100.", "DD-r²SCAN in our DFT code: both charges' relaxations, the points of both curves, and the searches for lower electronic states (161 atoms): 303 s on one H100.", "DD-r²SCAN relaxation of the perfect supercell, and band edges in the primitive cell, in our DFT code (160 atoms): 17 s on one H200.", "HISS in our DFT code: both charges' relaxations, the points of both curves, and the searches for lower electronic states (161 atoms): 201 s on one H100.", "HISS relaxation of the perfect supercell, and band edges in the primitive cell, in our DFT code (160 atoms): 33 s on one H200.", "r²SCAN in our DFT code: both charges' relaxations, the points of both curves, and the searches for lower electronic states (161 atoms): 777 s on 32 vCPUs (AMD EPYC).", "r²SCAN relaxation of the perfect supercell, and band edges in the primitive cell, in our DFT code (160 atoms): 28 s on 32 vCPUs (AMD EPYC)."]}